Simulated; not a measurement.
{"material": "Ni(111) on C(0001) (graphite structure)", "family": "metal films on covalent crystals", "design": {"metal": "Ni(111)", "substrate": "graphite(0001)"}, "interface": "Ni(111) on C(0001) (graphite structure)", "metal_structure": "fcc", "model": "A clean film on a clean face, at 0 K. It is strained to a common cell with at least six of its atoms to a layer, and never to a smaller one or a multiple of that, even where the two lattices match, so it usually meets the face at many different sites. The work of adhesion is the work to part them, or twice the metal's surface energy if that is less. The contact angle follows from it by the Young–Dupré equation.", "method": "r²SCAN+rVV10 with PAW at 450 eV, in the DFT code. The learned potential PET-MAD searched for the face's reconstruction and the film's placing, and DFT relaxed the lowest that it found, with the ceramic's lower half held and the film's outer layers rigid. There is no dipole correction. The ceramic's surface energy is for a slab 50 Å thick, with four times the layers of the one under the film and all its atoms free, by r²SCAN+rVV10, with its own PAW datasets and a smooth cutoff centred on 450 eV, with a dipole correction and 0.05 eV of smearing. A slab half as thick gives the same within 1%. Each material's crystal, the ceramic's surface energy, the metal's and an insulator's band edges were calculated once beforehand, and aren't among this design's timed runs. The crystals and edges are from the DFT code, and a surface energy whose method isn't given above is from the DFT code.", "check_against_measurements": {"summary": "This method failed its check. The work of adhesion was compared with published wetting, mostly read at second hand. Nearly all is of liquid drops, whose works were divided by 0.78, the median ratio of the liquids' measured tensions to the calculated surface energies. On 27 pairs, changes were 0.65 J/m² off, where 0.45 was allowed and predicting none gives 0.61, and the values were 0.7 J/m² too high on average, perhaps because the measured faces were oxidised. Changes of metal on one crystal were 0.44 off, against 0.70, and changes of crystal 0.92, against 0.36. The angle was not scored, and the height and the barrier are unchecked. Only six of the listed crystals were compared, and no film of Sb, Bi or a compound.", "properties": {}}, "warnings": ["The pair was screened for reactions by a potential with no spin, which can miss this metal's."], "caution": "Some of these results are doubtful; see the notes after them.", "work_of_adhesion_J_per_m2": 0.49, "work_to_part_J_per_m2": 0.49, "work_to_part_before_sides_relax_J_per_m2": 0.51, "work_to_part_by_PET_MAD_J_per_m2": -0.06, "given_back_as_sides_relax_J_per_m2": {"film": 0.0, "ceramic": 0.01}, "contact_angle_degrees": 143, "metal_surface_energy_J_per_m2": 2.47, "ceramic_surface_energy_mean_of_both_faces_J_per_m2": 0.22, "first_layer_above_highest_ceramic_atom_angstrom": 3.13, "first_layer_to_nearest_ceramic_atom": {"Ni–C": {"least_angstrom": 3.12, "mean_angstrom": 3.22, "film_atoms": 7, "film_atoms_near_the_least": 7, "near_means_within_angstrom": 0.35}}, "in_the_top_angstrom_of_a_cell_of_the_bare_face": "2 C", "area_angstrom2": 36.5, "film_principal_strains": [0.0016, 0.0016], "angle_as_laid_between_film_shortest_in_plane_bond_and_face_shortest_repeat_degrees": 21.8, "k_mesh": [5, 5, 1], "structure_relaxed_by_PET_MAD": {"cell_angstrom": [[-6.138, 2.126, 0.0], [1.228, -6.379, 0.0], [0.0, 0.0, 30.231]], "elements": ["C", "C", "C", "C", "C", "C", "C", "C", "C", "C", "C", "C", "C", "C", "C", "C", "C", "C", "C", "C", "C", "C", "C", "C", "C", "C", "C", "C", "C", "C", "C", "C", "C", "C", "C", "C", "C", "C", "C", "C", "C", "C", "C", "C", "C", "C", "C", "C", "C", "C", "C", "C", "C", "C", "C", "C", "Ni", "Ni", "Ni", "Ni", "Ni", "Ni", "Ni", "Ni", "Ni", "Ni", "Ni", "Ni", "Ni", "Ni", "Ni", "Ni", "Ni", "Ni", "Ni", "Ni", "Ni", "Ni", "Ni", "Ni", "Ni", "Ni", "Ni", "Ni"], "positions_angstrom": [[-2.492, -4.269, 5.5], [-3.719, -2.143, 5.5], [-4.947, -0.017, 5.5], [-0.037, -4.269, 5.5], [-1.264, -2.143, 5.5], [-2.492, -0.017, 5.5], [-0.037, -0.017, 5.5], [-1.264, -3.561, 5.5], [-2.492, -1.434, 5.5], [-3.719, 0.692, 5.5], [-4.947, -1.434, 5.5], [-0.037, -1.434, 5.5], [-0.037, -5.687, 5.5], [-3.719, -3.561, 5.5], [-2.455, -4.252, 9.065], [-3.683, -2.126, 9.065], [-4.91, 0.0, 9.065], [-0.0, -4.252, 9.065], [-1.228, -2.126, 9.065], [-2.455, 0.0, 9.065], [0.0, 0.0, 9.065], [-2.455, -2.835, 9.065], [-3.683, -0.709, 9.065], [-4.91, 1.418, 9.065], [-0.0, -2.835, 9.065], [-1.228, -0.709, 9.065], [-1.228, -4.961, 9.065], [-4.91, -2.835, 9.065], [-2.397, -4.263, 12.909], [-3.625, -2.137, 12.909], [-4.853, -0.01, 12.908], [0.058, -4.263, 12.91], [-1.17, -2.137, 12.911], [-2.398, -0.01, 12.91], [0.058, -0.01, 12.91], [-1.17, -3.554, 12.91], [-2.397, -1.428, 12.91], [-3.625, 0.698, 12.909], [-4.853, -1.428, 12.909], [0.058, -1.428, 12.91], [0.058, -5.68, 12.911], [-3.625, -3.554, 12.91], [-2.29, -4.306, 16.547], [-3.527, -2.171, 16.535], [-4.739, -0.044, 16.458], [0.165, -4.302, 16.638], [-1.057, -2.176, 16.608], [-2.296, -0.062, 16.588], [-4.733, -4.302, 16.632], [-2.295, -2.889, 16.631], [-3.526, -0.762, 16.475], [-4.734, 1.365, 16.497], [0.172, -2.871, 16.585], [-1.068, -0.761, 16.624], [-1.061, -5.013, 16.618], [-4.742, -2.883, 16.575], [-4.928, -6.533, 18.752], [-4.578, -4.067, 18.754], [-0.695, -7.047, 18.72], [-4.181, -1.636, 18.806], [-6.511, -2.532, 18.702], [-2.681, -5.568, 18.85], [-2.304, -3.139, 18.76], [-3.533, -6.7, 20.763], [-3.181, -4.243, 20.768], [-5.45, -5.181, 20.739], [-2.803, -1.822, 20.755], [-5.109, -2.745, 20.742], [-1.237, -5.777, 20.748], [-7.036, -1.235, 20.752], [-2.118, -6.896, 22.729], [-1.767, -4.466, 22.729], [-4.047, -5.377, 22.729], [-1.417, -2.036, 22.729], [-3.696, -2.947, 22.729], [-5.976, -3.858, 22.729], [-5.625, -1.429, 22.729], [-4.924, -6.491, 24.731], [-4.573, -4.061, 24.731], [-0.715, -7.098, 24.731], [-4.222, -1.631, 24.731], [-6.502, -2.542, 24.731], [-2.644, -5.58, 24.731], [-2.294, -3.15, 24.731]]}, "structure_relaxed_by_DFT": {"cell_angstrom": [[-6.138, 2.126, 0.0], [1.228, -6.379, 0.0], [0.0, 0.0, 30.231]], "elements": ["C", "C", "C", "C", "C", "C", "C", "C", "C", "C", "C", "C", "C", "C", "C", "C", "C", "C", "C", "C", "C", "C", "C", "C", "C", "C", "C", "C", "C", "C", "C", "C", "C", "C", "C", "C", "C", "C", "C", "C", "C", "C", "C", "C", "C", "C", "C", "C", "C", "C", "C", "C", "C", "C", "C", "C", "Ni", "Ni", "Ni", "Ni", "Ni", "Ni", "Ni", "Ni", "Ni", "Ni", "Ni", "Ni", "Ni", "Ni", "Ni", "Ni", "Ni", "Ni", "Ni", "Ni", "Ni", "Ni", "Ni", "Ni", "Ni", "Ni", "Ni", "Ni"], "positions_angstrom": [[-2.492, -4.269, 5.5], [-3.719, -2.143, 5.5], [-4.947, -0.017, 5.5], [-0.037, -4.269, 5.5], [-1.264, -2.143, 5.5], [-2.492, -0.017, 5.5], [-0.037, -0.017, 5.5], [-1.264, -3.561, 5.5], [-2.492, -1.434, 5.5], [-3.719, 0.692, 5.5], [-4.947, -1.434, 5.5], [-0.037, -1.434, 5.5], [-0.037, -5.687, 5.5], [-3.719, -3.561, 5.5], [-2.455, -4.252, 9.065], [-3.683, -2.126, 9.065], [-4.91, 0.0, 9.065], [0.0, -4.252, 9.065], [-1.228, -2.126, 9.065], [-2.455, 0.0, 9.065], [0.0, 0.0, 9.065], [-2.455, -2.835, 9.065], [-3.683, -0.709, 9.065], [-4.91, 1.418, 9.065], [0.0, -2.835, 9.065], [-1.228, -0.709, 9.065], [-1.228, -4.961, 9.065], [-4.91, -2.835, 9.065], [-2.404, -4.293, 12.312], [-3.632, -2.167, 12.312], [-4.859, -0.041, 12.311], [0.051, -4.293, 12.311], [-1.177, -2.167, 12.311], [-2.404, -0.041, 12.311], [0.051, -0.041, 12.311], [-1.177, -3.584, 12.311], [-2.404, -1.458, 12.311], [-3.632, 0.668, 12.311], [-4.859, -1.458, 12.311], [0.051, -1.458, 12.311], [0.051, -5.71, 12.311], [-3.632, -3.584, 12.312], [-2.365, -4.354, 15.572], [-3.593, -2.227, 15.576], [-4.82, -0.101, 15.564], [0.091, -4.354, 15.565], [-1.136, -2.228, 15.574], [-2.366, -0.102, 15.57], [-4.819, -4.353, 15.579], [-2.365, -2.936, 15.584], [-3.593, -0.81, 15.568], [-4.82, 1.316, 15.572], [0.091, -2.937, 15.566], [-1.137, -0.81, 15.575], [-1.138, -5.062, 15.567], [-4.82, -2.936, 15.57], [-4.921, -6.465, 18.722], [-4.571, -4.036, 18.702], [-0.709, -7.066, 18.722], [-4.215, -1.6, 18.716], [-6.498, -2.514, 18.716], [-2.642, -5.556, 18.723], [-2.293, -3.124, 18.698], [-3.519, -6.669, 20.693], [-3.169, -4.236, 20.686], [-5.446, -5.15, 20.692], [-2.815, -1.808, 20.691], [-5.095, -2.719, 20.686], [-1.238, -5.756, 20.691], [-7.028, -1.202, 20.69], [-2.114, -6.872, 22.676], [-1.764, -4.442, 22.676], [-4.044, -5.353, 22.676], [-1.413, -2.012, 22.676], [-3.693, -2.923, 22.676], [-5.972, -3.834, 22.676], [-5.622, -1.404, 22.676], [-4.92, -6.467, 24.677], [-4.57, -4.037, 24.677], [-0.712, -7.074, 24.677], [-4.219, -1.607, 24.677], [-6.499, -2.518, 24.677], [-2.641, -5.555, 24.677], [-2.29, -3.125, 24.677]]}, "notes_on_the_results": {"warnings": ["The ceramic itself would cleave for less than the work of adhesion, at 0.43 J/m².", "The film lies on a thinner slab than the surface energy is for, and wasn't tried on a thicker one.", "PET-MAD has no long-range dispersion, and widens the gaps between this crystal's layers. The lowest is held 6% too wide. DFT may have stopped before the upper ones closed, so a rise of the whole top layer isn't the film's doing, and the work to part may be a little low.", "The film lies far from the ceramic, and its relaxation tested each atom's force but not the net pull on the film. So it may lie a little high, which would make the work to part a little low."]}, "run_times": ["search of a film's placings with PET-MAD (84 atoms): 63 s on 16 vCPUs (AMD EPYC).", "r²SCAN+rVV10 relaxation of a slab, 5 runs (28 to 84 atoms): 31 to 1,688 s each on 16 vCPUs (AMD EPYC, Intel Xeon)."]}